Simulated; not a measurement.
{"formula": "TaPt6Zn", "space_group": "P4/mmm", "property": "electric field gradients and quadrupole couplings", "method": {"name": "r²SCAN", "program": "dft", "known_error": "These runs use's own PAW data, which differ from the ground state's."}, "notes": ["The gradients are for atoms at rest. Vzz is the tensor's principal value of largest size. A coupling is the size of eQVzz/h, for the isotope's tabulated quadrupole moment Q (Stone, IAEA, INDC(NDS)-0833, 2021). A site's number counts its element's sites in the structure's order.", "Spin–orbit coupling is left out, which can move the gradients at and beside Ta and Pt. In our tests it moved some heavy elements' by next to nothing, and Bi's in Bi₂Se₃ by over half."], "caution": "Some of these results are doubtful; see the notes after them.", "values": {"sites": {"Ta": {"Vzz_1e21_V_per_m2": -1.28, "asymmetry": 0.0, "isotope": "181Ta", "quadrupole_coupling_size_MHz": 98.5, "highest_NQR_line_MHz": 21.1}, "Pt1": {"Vzz_1e21_V_per_m2": -6.55, "asymmetry": 0.0, "Vzz_axis": "along c"}, "Pt2": {"Vzz_1e21_V_per_m2": -5.94, "asymmetry": 0.0, "Vzz_axis": "along c"}, "Pt3": {"Vzz_1e21_V_per_m2": -9.48, "asymmetry": 0.14, "Vzz_axis": "at right angles to c"}, "Zn": {"Vzz_1e21_V_per_m2": 1.06, "asymmetry": 0.0, "isotope": "67Zn", "quadrupole_coupling_size_MHz": 3.13, "highest_NQR_line_MHz": 0.94}}}, "structure": {"cell": {"a": 3.951, "c": 7.786}, "sites": [["Ta", "1a", 0, 0, 0], ["Pt", "1c", 0.5, 0.5, 0], ["Pt", "1d", 0.5, 0.5, 0.5], ["Pt", "4i", 0, 0.5, 0.2473], ["Zn", "1b", 0, 0, 0.5]], "relaxed_in": "r²SCAN", "starting_structure": "a calculated one from the Alexandria database"}, "ground_state": {"method": "r²SCAN", "program": "dft", "energy_above_hull_meV_per_atom": 0, "magnetic_order": "none"}, "notes_on_the_results": {"notes": ["By Löwdin's projections in the DFT code, Pt1's d orbitals hold 8.93 electrons, and dxy + dx²−y² − (dxz + dyz)/2 − dz² is −0.05, with z along the axis of Vzz; Pt2's d orbitals hold 9.11 electrons, and dxy + dx²−y² − (dxz + dyz)/2 − dz² is +0.13, with z along the axis of Vzz; Pt3's d orbitals hold 8.99 electrons, and dxy + dx²−y² − (dxz + dyz)/2 − dz² is +0.02, with z along the axis of Vzz. These counts move charge from anions to cations, so they compare only between sites with like neighbours, and to about 0.03 electron. A positive imbalance makes Vzz more positive, but uneven p orbitals, which aren't counted, often outweigh it.", "The gradient at Pt1, Pt2 and Pt3 is what is left of large parts that cancel.", "At Ta and Zn, a coarser mesh of k-points may change the gradient by up to a quarter, or by 0.04 × 10²¹ V/m² where it is small.", "We haven't compared a gradient at Pt1, Pt2 and Pt3 with measurement, so the known error doesn't cover it."]}, "run_times": {"this_property": ["r²SCAN single point with electric field gradients (8 atoms, 3,150 k-points): 34 s on 4 vCPUs (Intel Xeon).", "r²SCAN single point with electric field gradients on a coarser k-mesh as a check (8 atoms, 1,536 k-points): 1.9 min on 4 vCPUs (Intel Xeon).", "r²SCAN single point (8 atoms, 810 k-points): 32 s on 4 vCPUs (AMD EPYC).", "Together these used 12 vCPU-minutes."]}}